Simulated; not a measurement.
{"material": "A free film of polar orthorhombic (Pca2₁) Hf0.5Zr0.5O2 with (101) faces, 8 layers of cations thick, at its crystal's own lattice, with 1 × (O replaced by 2 Cl) on each face of the cell", "series": ["A free film of polar orthorhombic (Pca2₁) Hf0.5Zr0.5O2 with (101) faces, 8 layers of cations thick, at its crystal's own lattice, with both faces ended alike. What changes is the ending.", "A free film of a compound in the phase polar orthorhombic (Pca2₁) with (101) faces, 8 layers of cations thick, at its crystal's own lattice, with 1 × (O replaced by 2 Cl) on each face of the cell. What changes is the compound.", "A free film of Hf0.5Zr0.5O2 with faces that come from the fluorite cube's {110}, 8 layers of cations thick, at its crystal's own lattice, with 1 × (O replaced by 2 Cl) on each face of the cell. What changes is the phase and its face."], "method": "Plane-wave PAW DFT in VASP 6.6.1, with static nuclei and a 600 eV cutoff, on a neutral periodic film of Zr8Hf8O30Cl4 with 14 Å of vacuum and a dipole correction. It was cut from the crystal's r²SCAN+rVV10 structure (indexed on a cell of 5.248, 5.039 and 5.061 Å at 90.0°, 90.2° and 90.0°), with a face of 5.039 × 7.304 Å at 90.0°. Hf and Zr fill alternate planes, which cross the film. Energies are on a 2×1 k-mesh that is shifted off Γ. Levels are on a 2×2 one with Γ, which can miss a band's edge, and so are HSE06's energies, as differences from r²SCAN+rVV10's. One-shot HSE06 is HSE06's energy and levels on r²SCAN+rVV10's orbitals, without self-consistency. There is no vibrational energy, substrate or electrode. The learned potential PET-MAD, with an electrostatic term of ours, relaxed 863 arrangements of a face on 1 cut of the crystal, with the inside held, and then 43 whole films. It also relaxed 1 start made from the forms that like films take at another thickness or strain, in a smaller cell or in a like compound, or from its own with Hf and Zr exchanged. With steps from PET-MAD, r²SCAN+rVV10 relaxed 2 structures, and this is the lowest that keeps the phase. The others ended -0.93 eV from it. No larger cell was searched, and no other phase unless this film or a like one fell into it. Every atom was free, with no symmetry. The other functionals' values are single points on that structure and on its crystal's. By our own marks, a film keeps its phase if at most a twentieth of its middle layers' bonds break, as few are new, and as vectors they lie within 0.35 Å of the crystal's on average. A bond that moves by over 1.2 Å counts as broken.", "known_errors": ["We have no measured energy for this sort of ending.", "The crystals' ionisation energies in HSE06, one-shot or self-consistent, against 9 from photoemission on oxides and GaN: 7% off on average (our mark is 10%), and 3 are too large in size; the changes between them are 71% off (mark 50%), and 24 of 27 go the right way. This missed our marks.", "A search with twice the effort, from another seed, found a lower form, by over 0.02 J/m², in 3 of 34 films with an ending or moved ions that keep their phase. The largest gain was 0.09 J/m², or 8% of their mean surface energy.", "The records give the forms so found, but a film with no such start may have missed as much.", "In PBEsol, Quantum ESPRESSO's energies for each area differ from VASP's by 1.1% on average, in 82 of our bare films.", "On average over the 306 of our bare Hf0.5Zr0.5O2 films that had both, one-shot HSE06 differs from self-consistent HSE06 by 0.2% in the energy for each area, +0.05 eV (+0.6%) in the ionisation energy and +0.13 eV (+2.4%) in the gap."], "doubts": ["Some of these results are doubtful; see the notes after them."], "thickness_at_the_crystal's_density_nm": 1.45, "r²SCAN+rVV10_phase": "Of the 81 bonds that its middle has as cut, it has broken 0, and it has made 1 new. As vectors they lie 0.23 Å from the crystal's. The coordination there is 6.4. So it keeps its phase. It is only metastable, as another film that was found lies 0.93 eV a cell (58 meV per cation) lower in r²SCAN+rVV10, at the same lattice. Of the 81 bonds that that one's middle has as cut, it has broken 17, and it has made 9 new. As vectors they lie 0.71 Å from the crystal's. The coordination there is 6.8. So it has left its phase, as it was cut. Of the compound's crystals that we calculated, each turned and strained to fit, the nearest to its middle is polar orthorhombic (Pca2₁), with the atoms a root-mean-square 0.10 Å off, and the next is tetragonal (P4₂/nmc), at 0.39 Å. So it may be the same phase turned or shifted.", "energies": {"about": "The film's energy over that of its crystal and the gases, for the area of its two faces, so it's their mean. The cell takes up 4 HCl and gives off 2 H2O, as free molecules at 0 K.", "excess_energy_J_per_m2": {"r²SCAN+rVV10": 0.961, "r²SCAN": 0.795, "PBEsol": 0.766, "LDA": 0.896, "one-shot HSE06": 0.68, "spread_as_percent_of_the_main_value": 29}, "the_compound's_usual_phase": "monoclinic (P2₁/c)", "the_film's_energy_over_that_phase's_crystal_and_the_gases_meV_per_cation": {"r²SCAN+rVV10": 314.7, "r²SCAN": 283.0, "PBEsol": 275.3, "LDA": 300.6, "one-shot HSE06": 261.5}, "its_own_crystal's_part_of_that_meV_per_cation": {"r²SCAN+rVV10": 38.7, "r²SCAN": 54.6, "PBEsol": 55.2, "LDA": 43.3, "one-shot HSE06": 66.1}, "coverage": "2.72 × (O replaced by 2 Cl) per nm²", "energy_of_the_change_from_the_bare_film_eV": {"for": "each (O replaced by 2 Cl)", "r²SCAN+rVV10": -2.862, "r²SCAN": -2.655, "PBEsol": -2.447, "LDA": -2.664, "one-shot HSE06": -2.579, "methods_agree_on_the_sign": "yes"}}, "r²SCAN+rVV10_stress": {"about": "The film's stress beyond its crystal's, as the mean of its two faces. It's positive where a face would shrink, and x is along the cell's first axis.", "excess_stress_N_per_m": {"xx": -2.36, "yy": 0.23, "xy": 0.35}}, "r²SCAN+rVV10_polarisation": {"the_crystal's_bound_charge_by_formal_charges": "0.87 e on each face of the cell (38 μC/cm²), positive on the bottom", "cations'_mean_shift_against_the_anions_along_x_y_and_the_normal_A": {"in_the_crystal": [0.0, -0.211, -0.197], "in_the_film's_middle": [0.009, -0.153, -0.063]}, "about_that_shift": "The film's is the crystal's, plus the mean change in each middle cation's offset from the centre of the 8 anions that are its nearest in the unstrained crystal.", "that_shift_in_the_middle_along_the_crystal's_as_percent_of_it": 54}, "levels_eV": {"the_top's_vacuum_over_the_bottom's": {"r²SCAN+rVV10": 1.8, "r²SCAN": 1.8, "PBEsol": 1.62, "LDA": 1.62}, "about_the_edges": "Against the vacuum beside each face. The film's own edges are its last filled and first empty levels, wherever in the film they lie. The crystal's edges are those of the bulk, placed by the mean potential at the middle layers' cations, so they leave out surface states and confinement.", "the_film's_own_edges": {"r²SCAN+rVV10": {"top": {"ionisation_energy": 8.36, "electron_affinity": 5.56}, "bottom": {"ionisation_energy": 6.57, "electron_affinity": 3.77}, "gap": 2.8}, "one-shot HSE06": {"top": {"ionisation_energy": 9.01, "electron_affinity": 5.09}, "bottom": {"ionisation_energy": 7.21, "electron_affinity": 3.3}, "gap": 3.92}}, "the_crystal's_edges": {"r²SCAN+rVV10": {"top": {"ionisation_energy": 9.53, "electron_affinity": 5.03}, "bottom": {"ionisation_energy": 7.73, "electron_affinity": 3.23}, "gap": 4.5}, "one-shot HSE06": {"top": {"ionisation_energy": 10.28, "electron_affinity": 4.56}, "bottom": {"ionisation_energy": 8.48, "electron_affinity": 2.76}, "gap": 5.72}}, "change_in_the_crystal's_ionisation_energy_from_the_bare_film_as_the_faces'_mean": {"r²SCAN+rVV10": 1.97, "one-shot HSE06": 1.97, "methods_agree_on_the_sign": "yes"}}, "r²SCAN+rVV10_structure": {"about": "Coordinations are Hoppe's effective ones, with their weighted bond lengths. An anion's charge is Bader's, with its hydrogens'. A face's anions are those down to 1.2 Å under its outer layer of cations.", "space_group_within_0.05_A": "P1", "its_cut_leaves_two_like_faces": false, "the_crystal": {"coordination": 6.8, "bond_A": 2.139, "bader_charge_e": 2.67, "anions": ["4 O on 3 cations at 2.11 Å, -1.33 e", "4 O on 4 cations at 2.18 Å, -1.34 e"]}, "layers_of_cations_from_the_top": {"coordination": [5.7, 6.2, 6.5, 6.3, 6.3, 6.6, 6.0, 5.5], "bond_A": [2.175, 2.12, 2.13, 2.122, 2.121, 2.136, 2.099, 2.157], "bader_charge_e": [2.61, 2.67, 2.68, 2.67, 2.67, 2.67, 2.64, 2.58]}, "spacings_between_them_A": [1.671, 1.927, 1.805, 1.839, 1.871, 1.886, 1.614], "their_changes_from_the_crystal's_percent": [-8.1, 6.0, -0.7, 1.1, 2.9, 3.7, -11.2], "each_face's_anions_and_any_foreign_ones_inside": {"top": ["2 Cl on 1 cation at 2.40 Å, -0.65 e", "4 O on 3 cations at 2.09 Å, -1.29 e"], "bottom": ["1 Cl on 1 cation at 2.37 Å, -0.64 e", "1 Cl on 2 cations at 2.61 Å, -0.68 e", "1 O on 2 cations at 1.96 Å, -1.19 e", "2 O on 3 cations at 2.08 Å, -1.31 e"]}, "cell_A": [[5.039, 0.0, 0.0], [0.0, 7.304, 0.0], [0.0, 0.0, 31.1]], "fractional_positions": {"Cl": "0.7933 0.2622 0.7744; 0.0694 0.8594 0.7393; 0.4859 0.7731 0.2513; 0.9733 0.0846 0.2256", "O": "0.4654 0.4990 0.7038; 0.5533 0.0140 0.6901; 0.9391 0.5197 0.6891; 0.0477 0.2101 0.6648; 0.4503 0.7260 0.6405; 0.9442 0.8208 0.6399; 0.5131 0.2773 0.6355; 0.9602 0.4860 0.5986; 0.5315 0.9887 0.5846; 0.0525 0.0936 0.5799; 0.4854 0.5215 0.5740; 0.0341 0.7512 0.5412; 0.4672 0.2435 0.5241; 0.9414 0.3539 0.5181; 0.5135 0.7814 0.5179; 0.9450 0.0141 0.4853; 0.5252 0.5015 0.4652; 0.0501 0.6158 0.4582; 0.4700 0.0399 0.4581; 0.0585 0.2714 0.4254; 0.4731 0.7683 0.4082; 0.9449 0.8832 0.4027; 0.5336 0.2887 0.3970; 0.9807 0.5287 0.3604; 0.4806 0.5640 0.3442; 0.0280 0.1372 0.3408; 0.5111 0.0053 0.3403; 0.0234 0.8071 0.3069; 0.3996 0.2934 0.2901; 0.8781 0.4253 0.2826", "Hf": "0.7200 0.2768 0.7003; 0.2345 0.4812 0.6478; 0.7382 0.7370 0.5863; 0.2557 0.9995 0.5280; 0.7377 0.2546 0.4667; 0.2731 0.5109 0.4090; 0.7451 0.7778 0.3537; 0.2258 0.0424 0.2890", "Zr": "0.6998 0.7394 0.6955; 0.2721 0.0056 0.6406; 0.7290 0.2672 0.5782; 0.2576 0.5249 0.5203; 0.7360 0.7874 0.4633; 0.2703 0.0483 0.4007; 0.7083 0.3060 0.3348; 0.1961 0.5496 0.2957"}}, "notes_on_the_results": {"doubts": ["By formal charges, the crystal's polarisation and any moved ions leave over 11 μC/cm² on each face. So its energy and stress include those of the field and the changed polarisation throughout it, and aren't its faces' own.", "Any faces with which it leaves its phase are passed over, so its faces needn't be those that it has at other thicknesses.", "The bare film that its change counts from is only metastable, 0.21 J/m² over one that has left the phase, in r²SCAN+rVV10.", "No barrier towards the lower film was calculated, so this one may only rest on a shoulder on the way there."]}, "run_times": ["a crystal's r²SCAN+rVV10 relaxation in VASP, with steps from PET-MAD, 5 runs (12 to 24 atoms): 246 to 776 s each on 16 vCPUs (AMD EPYC, Intel Xeon).", "a search of the faces with the learned potential PET-MAD, 5 runs (48 to 50 atoms): 270 to 545 s each on 16 vCPUs (AMD EPYC).", "a film's r²SCAN+rVV10 relaxation in VASP, with steps from PET-MAD, 7 runs (48 to 50 atoms): 386 to 1,827 s each on 16 vCPUs (AMD EPYC, Intel Xeon).", "relaxations with the learned potential PET-MAD, 6 runs (48 to 50 atoms): 37 to 87 s each on 8 vCPUs (AMD EPYC, Intel Xeon).", "a film's single points in VASP, in r²SCAN+rVV10, r²SCAN, PBEsol and the LDA, with Bader's charges by critic2, 2 runs (48 to 50 atoms): 665 to 1,227 s each on 16 vCPUs (AMD EPYC, Intel Xeon).", "a film's one-shot HSE06 single point in VASP, after one in r²SCAN+rVV10, 2 runs (48 to 50 atoms): 612 to 1,076 s each on 16 vCPUs (AMD EPYC).", "a crystal's single points in VASP, in r²SCAN+rVV10, r²SCAN, PBEsol and the LDA, with Bader's charges by critic2 (12 atoms): 143 s on 8 vCPUs (Intel Xeon).", "a crystal's one-shot HSE06 single point in VASP, after one in r²SCAN+rVV10, 3 runs (12 atoms): 174 to 288 s each on 8 vCPUs (AMD EPYC).", "a crystal's single points in VASP, in r²SCAN+rVV10, r²SCAN, PBEsol and the LDA, with Bader's charges by critic2, 2 runs (12 atoms): 169 to 322 s each on 16 vCPUs (AMD EPYC).", "a film's HSE06 single point in VASP, after one in r²SCAN+rVV10 (48 atoms): 5,408 s on 32 vCPUs (Intel Xeon).", "a crystal's HSE06 single point in VASP, after one in r²SCAN+rVV10 (12 atoms): 976 s on 32 vCPUs (AMD EPYC).", "a molecule's r²SCAN+rVV10 relaxation in VASP, and its single points in the other functionals, 2 runs (2 to 3 atoms): 239 to 457 s each on 16 vCPUs (AMD EPYC)."]}